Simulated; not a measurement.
{"step": "CH3N(CH2)CH2* → CH3N(CH)CH2* + H*", "face": "Pt(111)", "about": "Part of a network of reactions for the thermal atomic layer deposition of Pt on itself. The slab was cut from the crystal at rev-vdW-DF2's lattice (a = 3.954 Å), and is 6.8 Å thick, with its lowest 50% of atoms held. In rev-vdW-DF2's tests of this slab with Cl, CO and an adatom, a finer k-mesh than the energies' moved an energy of adsorption by up to 0.02 eV (1.5%), a wider cell (where the site was the same) by 0.03 eV (1.7%), and more held layers by 0.04 eV (2.7%), where the percentages are of those energies' mean size.", "method": "Plane-wave PAW DFT in our DFT code. rev-vdW-DF2 made the structures and vibrations, from starts that learned potentials proposed, and r²SCAN+rVV10, optB88-vdW and RPBE are single points on those structures. optB88-vdW is close kin to rev-vdW-DF2, so their agreement shows little, and RPBE has no dispersion, so it binds large fragments too weakly. A star marks what is adsorbed. Each fragment is alone in its cell on a clean face, where a film that grows is crowded and rough. Energies are electronic, with no zero-point energy unless they say so. The slab is Pt76, with its lowest 38 atoms held, in a cell of 1.29 nm² by 25 Å, with a dipole correction. Its k-mesh is 2×2 shifted for structures and 3×3 shifted for energies, which are extrapolated from a Gaussian smearing of 0.2 eV. Each energy had a search for lower electronic states. rev-vdW-DF2's also tested for a magnet, and the other methods have spin only where it found one. Wavenumbers are with the slab held still, so by the reduced mass the stretch of a bond to one of its atoms is too low, by up to about half where that atom is much the lighter. Reactants and products are each at their lowest found, and apart, from runs that aren't among those timed here. Atoms count as bonded within 1.22 times the sum of their covalent radii plus 0.1 Å, and hollows of different stacking aren't told apart.", "search": "The learned potential PET-MAD began 18 scans and 40 guesses with the bonds half made, and refined the lowest, which it also tried at 24 other places. Another learned potential climbed from 32 copies of the lowest tops. DFT tried 3 of the lowest paths, and a lower one may exist. Moves between sites and conformers are taken to be faster than the step. One calculator jumped between all these structures, which is the likely cause of any warning on its trajectory's energy.", "known_errors": ["Against 15 barriers of small molecules on Ru, Rh, Ir and NiAl, derived from measurements (three are those of functionals that match molecular beams, one of them RPBE), the mean absolute error was 0.41 eV (46% of the mean size) in rev-vdW-DF2, 0.50 (55%) in r²SCAN+rVV10, 0.35 (39%) in optB88-vdW and 0.16 (18%) in RPBE. On average rev-vdW-DF2 put the 7 from the gas 0.56 eV (77%) too low, the 5 splittings on the surface 0.29 eV (31%) too low and the 3 recombinations 0.28 eV (22%) too high. In rev-vdW-DF2, 29 differences between them of over 0.2 eV (0.87 on average) were 58% off, and 86% had the right sign. So rev-vdW-DF2 missed our pass mark (0.2 eV and 25%, with differences under 50% off and 85% right in sign). RPBE met it. Trends between faces are barely tested. No measured case had a halogen, a precursor or a large ligand, or was on Mo or a silicide.", "A random 162 steps were searched again on PET-MAD alone, about three times as hard and from another seed. In rev-vdW-DF2 its top was over 0.1 eV lower (about 14% of a typical barrier) in 24, and that much higher in 11. Only 10 of the lower ones were converged saddles that lead to the products, and those were at most 0.5 eV lower.", "As a test of the program alone, VASP made r²SCAN+rVV10 single points on the same structures for 1099 steps of smaller fragments without spin. Its barriers differed from our DFT code's by a mean 0.004 eV (0.6% of their mean size), and by at most 0.03."], "outcome": "The top is a saddle that was converged on DFT's forces, with a negative curvature along its mode. DFT relaxations from its two sides gave the structures before and after it. Those could stop at 0.05 eV/Å, so either may be a shelf and no true minimum.", "top_above_the_reactants_eV": {"rev-vdW-DF2": 0.85, "r²SCAN+rVV10": 0.92, "optB88-vdW": 0.87, "RPBE": 0.64, "range": "0.28 eV, 34% of their mean size (0.07 eV without RPBE)"}, "reaction_energy_eV": {"rev-vdW-DF2": -0.06, "r²SCAN+rVV10": -0.1, "optB88-vdW": -0.02, "RPBE": -0.3, "range": "0.28 eV, 233% of their mean size (0.08 eV without RPBE)", "signs": "too near zero to tell"}, "rates": {"about": "By transition-state theory, at kT/h over the highest in free energy of the top and the two sides, with no tunnelling, diffusion or count of equivalent paths. Where two fragments meet, a constant is per site, and is to be multiplied by both coverages. The adsorbate's atoms vibrate harmonically on a rigid slab, with imaginary modes and those under 50 cm⁻¹ raised to that, which understates the entropy of what is loosely bound.", "°C": [200, 300, 400], "forward": {"rev-vdW-DF2_zero_point_change_to_the_top_eV": -0.2, "rev-vdW-DF2_prefactor_over_the_top_at_300_°C_per_s": "9.7e+13", "log10_rate_constant_per_s": {"rev-vdW-DF2": [7.0, 8.3, 9.2], "r²SCAN+rVV10": [6.2, 7.6, 8.7], "optB88-vdW": [6.7, 8.1, 9.0], "RPBE": [9.2, 10.1, 10.8], "range": [3.0, 2.5, 2.1], "range_without_RPBE": [0.8, 0.7, 0.5]}}, "backward": {"rev-vdW-DF2_zero_point_change_to_the_top_eV": -0.03, "rev-vdW-DF2_prefactor_over_the_top_at_300_°C_per_s": "9.1e+12", "log10_rate_constant_per_s": {"rev-vdW-DF2": [3.6, 5.2, 6.4], "r²SCAN+rVV10": [2.4, 4.2, 5.6], "optB88-vdW": [3.8, 5.4, 6.6], "RPBE": [3.3, 5.0, 6.2], "range": [1.4, 1.2, 1.0], "range_without_RPBE": [1.4, 1.2, 1.0]}}}, "in_rev-vdW-DF2": {"apart": {"CH3N(CH2)CH2*": "C to 1 Pt (×2); N to 1 Pt", "CH3N(CH)CH2*": "C to 1 Pt (×2)", "H*": "H to 3 Pt"}, "along_the_path": {"before": {"eV_against_the_top_on_the_structures_mesh": -0.79, "parting_C1–H3_Å": 1.1, "bonded": "C to 1 Pt (×2)"}, "top": {"eV_against_the_top_on_the_structures_mesh": 0.0, "parting_C1–H3_Å": 1.39, "bonded": "C to 1 Pt (×2); H to 1 Pt"}, "after": {"eV_against_the_top_on_the_structures_mesh": -0.83, "parting_C1–H3_Å": 3.09, "bonded": "C to 1 Pt (×2); H to 1 Pt"}}, "at_the_top": {"bonds_to_the_slab_Å": {"C1–Pt(s)": [2.03], "H3–Pt(s)": [1.74], "C5–Pt(s)": [2.05]}, "own_bonds_Å": {"C1–H3": 1.39, "C1–N4": 1.35, "N4–C5": 1.45, "N4–C8": 1.46}, "bader_charge_e": 0.23, "bader_charges_e": {"C1": 0.42, "N4": -1.06, "C5": 0.24, "C8": 0.34}, "work_function_eV": {"clean": 5.95, "with_it": 4.66}, "d_band_centre_of_the_bonded_atoms_when_clean_eV": -2.18, "largest_move_of_a_slab_atom_Å": 0.14, "wavenumbers_cm-1": "653i 61 114 117 126 196 295 308 417 616 671 695 772 862 947 1033 1077 1108 1110 1172 1259 1305 1383 1401 1423 1438 1495 2858 2930 2978 2993 3009 3051", "structure_Å": "C1 0.00 0.00 2.02; H2 -0.57 -0.71 2.63; H3 1.11 -0.74 1.63; N4 0.48 1.04 2.73; C5 1.49 1.93 2.17; H6 2.49 1.54 2.47; H7 1.36 2.94 2.59; C8 0.26 1.15 4.17; H9 -0.04 2.19 4.41; H10 -0.54 0.47 4.47; H11 1.18 0.91 4.72; Pt(s) -0.70 0.25 0.14; Pt(s) 1.88 -0.89 0.08; Pt(s) 1.54 1.97 0.12"}}, "run_times": ["a search for a fragment's poses with the learned potential PET-MAD (87 atoms): 430 s on 16 vCPUs (AMD EPYC).", "a search for a step's saddles with the learned potential PET-MAD (87 atoms): 1,940 s on 16 vCPUs (Intel Xeon).", "rev-vdW-DF2 search for a saddle and its ends in our DFT code, with the learned potential PET-MAD choosing the steps (87 atoms): 1,488 s on 16 vCPUs (AMD EPYC).", "rev-vdW-DF2 relaxation of a slab in our DFT code (76 atoms): 85 s on 16 vCPUs (Intel Xeon).", "rev-vdW-DF2 single point on a slab in our DFT code, with a search for lower electronic states, 3 runs (76 to 87 atoms): 26 to 815 s each on 16 vCPUs (AMD EPYC).", "r²SCAN+rVV10 single point on a slab in our DFT code, with a search for lower electronic states, 2 runs (76 to 87 atoms): 201 to 504 s each on 16 vCPUs (AMD EPYC, Intel Xeon).", "optB88-vdW single point on a slab in our DFT code, with a search for lower electronic states, 2 runs (76 to 87 atoms): 102 to 106 s each on 16 vCPUs (AMD EPYC).", "RPBE single point on a slab in our DFT code, with a search for lower electronic states, 2 runs (76 to 87 atoms): 88 to 105 s each on 16 vCPUs (AMD EPYC, Intel Xeon).", "searches for saddles and their ends with a learned potential, and not DFT (87 atoms): 18 s on one shared H100.", "rev-vdW-DF2 force constants of an adsorbate by finite differences in our DFT code, 2 runs (87 atoms): 989 to 1,000 s each on 16 vCPUs (AMD EPYC, Intel Xeon)."]}